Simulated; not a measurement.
{"conductor": "WSi2 (C11b)", "boundary": "(102)[010] symmetric tilt boundary", "disorientation_deg": 79, "series": ["The resistance of grain boundaries in WSi2 (C11b): symmetric tilt about [010]", "The resistance of grain boundaries in WSi2 (C11b): twins by 180° about the boundary's normal", "The resistance of the (102)[010] symmetric tilt boundary in C11b conductors"], "method": "Landauer transmission at zero bias between two semi-infinite perfect crystals, from plane-wave PAW DFT in our DFT code, in r²SCAN, PBEsol, LAK (the meta-GGA of Lebeda, Aschebrock and Kümmel) and PBEsol+SOC (with spin–orbit coupling), all on one structure. The junction's potential comes from a slab of 164 atoms, with about 25 Å or more of each crystal, k-points that span 38 Å or more, a Gaussian smearing of 0.1 eV and no search for lower electronic states. The program then solved that slab again with Fermi–Dirac occupations at 300 K, on k-points that it chose for an error of 1% in the resistance (420 inequivalent ones in r²SCAN, where the table of runs counts the first run's). Each crystal's potential comes from a bulk run of its own. The plane waves fade out smoothly around 330 eV in r²SCAN, 330 eV in PBEsol, 570 eV in LAK and 330 eV in PBEsol+SOC. The conductance per area, G, is averaged over the electrons' energies at 300 K, with the atoms at rest, and is summed over 616 inequivalent k-points in r²SCAN, which the program refined. With G₁ and G₂ the perfect crystals' ballistic conductances, the specific resistance is 1/G − (1/G₁ + 1/G₂)/2, a formula that takes the arriving electrons' directions to be randomised. 1 fΩ m² is 10⁻¹⁵ Ω m².", "structure_found_by": "The clean boundary is flat, ordered and at 0 K. 5,194 trials on interatomic potentials, ranked by the learned potential PET-MAD, proposed its forms, at the crystal's own composition. r²SCAN relaxed the best in a periodic bicrystal, whose boundaries are about 13 Å apart, and this is the lowest that ended soundly, or the simplest that ties with it. It was then set between two perfect crystals at r²SCAN's lattice, which were held at the offset of that bicrystal's grains, and r²SCAN relaxed the 19 Å between them again, in a slab with about 7 Å or more of each.", "tests": "On 15 ordered grain boundaries in 11 conductors, 25 Å of each crystal in the slab changed the resistance by at most 0.5%. Relaxing a region about 10 Å thicker around each of those boundaries changed its resistance by at most 2%. As a second code, SIESTA with TBtrans repeated 200 of our smaller ordered boundaries in PBEsol, on the same structures and by the same formula. Of those, 95 had a guest, and 183 were drawn at random. It gave no result on 2 more. Our DFT code's whole resistance differed from SIESTA's by a median 1.3%, and by at most 20%.", "lab_check": "We found no usable measurement of the resistance of a boundary or fault in such a compound. On elemental metals' clean boundaries this method missed its lab check, as in earlier studies, since real polycrystals resisted up to several times as much.", "doubts": ["Some of these results are doubtful; see the notes after them."], "results": {"r²SCAN": {"specific_resistance_fOhm_m2": 9.64, "conductance_per_fOhm_m2": 0.06216, "perfect_crystal's_ballistic_conductance_per_fOhm_m2": 0.155, "percent_of_channels_reflected": 59.9, "program's_estimate_of_the_k_sum's_error_in_the_conductance_percent": 0.6}, "PBEsol": {"specific_resistance_fOhm_m2": 9.03, "conductance_per_fOhm_m2": 0.06667, "perfect_crystal's_ballistic_conductance_per_fOhm_m2": 0.168, "percent_of_channels_reflected": 60.2, "program's_estimate_of_the_k_sum's_error_in_the_conductance_percent": 0.7}, "LAK": {"specific_resistance_fOhm_m2": 9.81, "conductance_per_fOhm_m2": 0.06034, "perfect_crystal's_ballistic_conductance_per_fOhm_m2": 0.148, "percent_of_channels_reflected": 59.2, "program's_estimate_of_the_k_sum's_error_in_the_conductance_percent": 0.6}, "PBEsol+SOC": {"specific_resistance_fOhm_m2": 8.49, "conductance_per_fOhm_m2": 0.06832, "perfect_crystal's_ballistic_conductance_per_fOhm_m2": 0.163, "percent_of_channels_reflected": 58.0, "program's_estimate_of_the_k_sum's_error_in_the_conductance_percent": 0.8}}, "range_across_methods_as_percent_of_their_mean": 14.3, "resistivity_that_one_such_boundary_across_a_line_every_10_nm_would_add_uOhm_cm": {"r²SCAN": 96.4, "PBEsol": 90.3, "LAK": 98.1, "PBEsol+SOC": 84.9}, "copper_calculated_likewise": {"boundary": "Σ5 (210)[001] symmetric tilt boundary", "specific_resistance_fOhm_m2": {"r²SCAN": 0.142, "PBEsol": 0.14, "LAK": 0.146}, "this_boundary's_over_that": {"r²SCAN": 68, "PBEsol": 64, "LAK": 67}}, "the_boundary": {"about": "In r²SCAN, for the clean boundary in the periodic bicrystal. A bond joins unlike atoms within 3.27 Å. An atom is disturbed if its neighbours lie, as a root mean square, over a tenth of the shortest bond from their places in either grain.", "lattice_constants_A": [3.212, 3.212, 7.804], "energy_J_m2": 1.955, "excess_volume_A3_per_A2": 0.4, "repeat's_area_A2": 32.5, "the_boundary's_plane_is": "no mirror or glide plane", "disturbed_atoms_per_nm2": 52.4, "net_bonds_missing_per_nm2": 18.5, "shortest_distances_A": {"bicrystal": {"Si–Si": 2.25, "Si–W": 2.46, "W–W": 3.02}, "bulk": {"Si–Si": 2.58, "Si–W": 2.61, "W–W": 3.21}}}, "its_electrons": {"method": "r²SCAN", "percent_reflected_at_0.15_eV_below_the_Fermi_level_at_it_and_0.15_eV_above": [53, 59, 67], "least_and_most_Bader_charge_e": {"between_the_crystals": {"W": [0.05, 0.31], "Si": [-0.48, 0.07]}, "in_the_lower_crystal": {"Si": -0.04, "W": 0.08}}}, "structure": {"repeat_in_the_plane_A": [[3.2116, 0.0, 0.0], [0.0, 10.1072, 0.0]], "lower_crystal": {"fills_the_heights_below_A": 3.402, "vectors_A": [[3.2116, 0.0, 0.0], [0.0, 10.1072, 0.0], [-1.6058, 4.0331, 1.2398]], "atoms_A": [["W", 0.0, 6.093, 4.852], ["Si", 0.0, 8.111, 6.513], ["Si", 0.0, 10.101, 8.151]]}, "atoms_between_A": [["W", 1.606, 2.065, 3.611], ["Si", 0.0, 0.049, 4.035], ["Si", 1.606, 8.12, 4.438], ["W", 0.0, 6.098, 4.848], ["Si", 1.606, 4.081, 5.286], ["Si", 0.0, 2.045, 5.685], ["W", 1.606, 0.043, 6.082], ["Si", 0.0, 8.141, 6.512], ["Si", 1.606, 6.095, 6.912], ["W", 0.0, 4.068, 7.331], ["Si", 1.606, 2.064, 7.781], ["Si", 0.0, 0.038, 8.209], ["W", 1.606, 8.152, 8.539], ["Si", 0.0, 6.082, 8.941], ["Si", 1.606, 4.056, 9.509], ["W", 0.0, 2.021, 9.772], ["Si", 1.606, 0.123, 10.385], ["Si", 0.0, 8.158, 10.593], ["W", 1.606, 6.209, 10.856], ["Si", 0.0, 4.923, 12.245], ["Si", 0.0, 2.392, 12.338], ["Si", 1.606, 8.059, 12.473], ["W", 0.0, 9.971, 12.495], ["Si", 1.606, 3.443, 13.621], ["W", 1.606, 6.013, 13.994], ["Si", 0.0, 8.041, 14.33], ["Si", 1.606, 0.058, 14.571], ["W", 0.0, 1.995, 15.146], ["Si", 1.606, 4.089, 15.77], ["Si", 0.0, 6.044, 15.983], ["W", 1.606, 8.071, 16.389], ["Si", 0.0, 10.083, 16.746], ["Si", 1.606, 1.983, 17.191], ["W", 0.0, 4.03, 17.704], ["Si", 1.606, 6.064, 18.081], ["Si", 0.0, 8.097, 18.443], ["W", 1.606, 10.099, 18.878], ["Si", 0.0, 1.998, 19.302], ["Si", 1.606, 4.047, 19.738], ["W", 0.0, 6.068, 20.139], ["Si", 1.606, 8.084, 20.539], ["Si", 0.0, 0.009, 20.935], ["W", 1.606, 2.023, 21.378], ["Si", 0.0, 4.042, 21.799]], "upper_crystal": {"fills_the_heights_above_A": 21.991, "vectors_A": [[-3.2116, 0.0, 0.0], [0.0, -10.1072, 0.0], [1.6058, -4.0331, 1.2398]], "atoms_A": [["W", 0.0, 4.014, 17.652], ["Si", 0.0, 1.996, 19.312], ["Si", 0.0, 0.006, 20.95]]}}, "notes_on_the_results": {"doubts": ["Few or none of the search's random starts led straight to this form, so a lower one may well exist.", "In r²SCAN, PBEsol, LAK and PBEsol+SOC: a crystal has few channels. ", "In the transmission's longer slab r²SCAN leaves a force of 0.13 eV/Å on a relaxed atom."]}, "run_times": ["r²SCAN relaxation between two leads, in our DFT code (78 atoms): 13 s on one H200.", "r²SCAN transmission in our DFT code (164 atoms): 440 s on one H100.", "PBEsol transmission in our DFT code (164 atoms): 382 s on one H100.", "LAK transmission in our DFT code (164 atoms): 2,933 s on one H100.", "PBEsol+SOC transmission in our DFT code (164 atoms): 5,770 s on one H200."]}